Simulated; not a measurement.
{"formula": "HgCdO2", "space_group": "R-3m", "property": "point defect", "of": {"defect": "Cl on O's site"}, "method": {"name": "HSE06 supercell at one k-point, with the atoms held where r²SCAN left them after a search in PBEsol, and corrected for its size", "program": "VASP 6.6.1, with our DFT code for the band gap and the permittivities, and pydefect 0.10.1 for the correction"}, "notes": ["Charges from +1 to −1 were calculated, in a supercell of 48 atoms whose images lie 9.6 Å apart. There, at one mean-value k-point, away from Γ, VASP relaxed twelve defect structures with PBEsol, and then, with r²SCAN, the best at each charge that the defect held. A relaxation stops, often at its first step in the second functional, once it is predicted to gain under 4 meV more in the first or 8 meV in the second, and that gain is counted. One that runs out of steps may have up to 50 meV left. The size correction (after Kumagai and Oba) uses a static permittivity of 7.4 to 10.5 by axis.", "Only the nearest neighbours are listed, so longer bonds may be left out.", "A shallow level's depth isn't the hybrid's own, since the model takes its mass and permittivity from the study in r²SCAN.", "The remaining notes are on the crystal's structure and ground state.", "The gap of an oxide of Zn, Cd, In or tetravalent Sn in r²SCAN is often half the real one."], "structure": {"cell": {"a": 3.49, "c": 18.682}, "sites": [["Hg", "3a", 0, 0, 0], ["Cd", "3b", 0, 0, 0.5], ["O", "6c", 0, 0, 0.1057]], "relaxed_in": "r²SCAN", "starting_structure": "a calculated one from the Materials Project"}, "values": {"host_band_gap_eV": 1.92, "stable_charges": [1, 0], "transition_levels": [{"charges": "+1/0", "above_valence_band_eV": 1.85, "below_conduction_band_eV": 0.07, "kind": "shallow donor"}]}, "ground_state": {"method": "r²SCAN", "program": "our DFT code", "energy_above_hull_meV_per_atom": 0, "magnetic_order": "none"}, "notes_on_the_results": {"notes": ["VASP then ran HSE06 on four of the defect's structures and on the perfect cell, with the atoms held. Those are the states that were stable in r²SCAN or might become so, and the hybrid hasn't tested any other charge. The valence-band top is the perfect cell's highest level, moved by r²SCAN's step from its k-point to the true top, and the gap of 1.9 eV is HSE06's by our DFT code. These values leave out spin–orbit coupling, which widens the ground state's gap by 0.04 eV.", "As the Fermi level rises through the gap, the defect's charge goes from +1 to 0. (+1/0) is shallow: no deeper state of its electron was found, and a hydrogen-like model with a calculated band mass of 0.33 free-electron masses binds it by roughly 0.065 eV. No negative state was found to be stable in the gap (though the crossing (+1/−1) lies only 0.12 eV inside the conduction band).", "Counting from the valence-band top, the study from r²SCAN's energies, in the same gap, has (+1/0) shallow, about 0.065 eV from the conduction-band bottom by a hydrogen-like model; (0/−1) at 1.90 eV.", "At a charge of +1, it has 1 Hg at 2.26 Å and 3 Cd at 2.68 Å, where O had 1 Hg at 1.97 Å and 3 Cd at 2.31 Å.", "At a charge of −1 the extra electrons spread widely from each of the search's usual starting structures that settled in PBEsol, whose conduction band lies too low. So four distorted starting structures were relaxed again at a k-point where that band lies 0.75 eV higher. The lowest structure that kept those electrons localised was relaxed in r²SCAN at the usual k-point, and kept them there too."], "on_the_method": {"known_error": "Twenty donors' levels were 0.13 eV from measured ones on average, but the eight deeper than 0.1 eV were 0.3 off and the worst 1.2."}}, "run_times": {"this_property": ["Our DFT code, HSE06 single point (4 atoms, 256 k-points): 15 s on 16 vCPUs (AMD EPYC).", "Our DFT code, r²SCAN single point with band energies (4 atoms, 432 k-points, bands at 4 k-points): 5 s on 4 vCPUs (AMD EPYC).", "Our DFT code, r²SCAN DFPT Γ-point phonons, permittivity and Born charges with their ground state (4 atoms, 432 k-points, 1,372-point k-mesh for the density and further k-points of its own for the field's response): 41 s on 16 vCPUs (AMD EPYC).", "pydefect, finite-size charge corrections, 14 runs: 2 to 3 s each on 4 vCPUs, summing to 29 s.", "Its runs, timed or not, include those on the perfect crystal, and the semilocal search for the defect's structures."]}}